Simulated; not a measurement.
{"formula": "ZrI2", "space_group": "P-1", "property": "magnetic ground state among collinear orders", "method": {"name": "r²SCAN+rVV10", "program": "dft", "known_error": "On insulators without a U in our tests, it told rightly whether a magnet has a net moment or is an antiferromagnet in 124 of 135, missed measured ordered moments by 0.4 μB on average, and gave an order to 9 of 22 that really have none. Its competing phases and elements may have used any of our builds. Put on one zero, their energies agreed within 0.13 meV per atom in nine of ten, but about one magnetic run in fifty ended in another state."}, "notes": ["The moments are spins alone, and a site's is that within a sphere whose radius is about 0.4 of its atom's shortest bond.", "A label such as Zr2 counts that element's sites, in the structure's order.", "The values with spin–orbit coupling rest on a further run, with no atom moved and the spins started along c. All the others leave it out.", "Without a U, the gap in r²SCAN+rVV10 of a compound with moments on an open d shell can be several times too narrow."], "caution": "Some of these results are doubtful; see the notes after them.", "values": {"magnetic_order": "antiferromagnetic", "kind_of_order_is_decided_in_this_method": false, "net_moment_μB_per_formula_unit": 0.0, "site_moments_μB": {"Zr2": [0.24, -0.24], "Zr3": [0.33, -0.33]}, "with_spin_orbit": {"sizes_of_spin_moments_μB": {"Zr": {"from": 0.01, "to": 0.32}}}, "without_it_on_the_same_k_points": {"sizes_of_spin_moments_μB": {"Zr": {"from": 0.01, "to": 0.33}}}, "list_of_orders": [{"order": "parallel spins (0.3 μB on only half of the Zr)", "energy_meV_per_magnetic_atom": -10.9}, {"order": "parallel spins", "energy_meV_per_magnetic_atom": 0}, {"order": "spins opposed in none of the Zr–Zr pairs at 3.20 Å, none at 3.27 Å, all at 4.94 Å and all at 6.35 Å", "energy_meV_per_magnetic_atom": 1.5}, {"order": "spins opposed in 2/3 of the Zr–Zr pairs at 3.20 Å, 1/3 at 3.27 Å, all at 4.94 Å and 2/3 at 6.35 Å", "energy_meV_per_magnetic_atom": 15.9}]}, "structure": {"cell": {"a": 9.008, "b": 9.078, "c": 9.195, "alpha": 107.22, "beta": 107.54, "gamma": 107.25}, "sites": [["Zr", "2i", 0.0258, 0.078, 0.2358], ["Zr", "2i", 0.099, 0.2939, 0.0335], ["Zr", "2i", 0.2958, 0.0324, 0.0966], ["I", "2i", 0.0769, 0.224, 0.6982], ["I", "2i", 0.144, 0.4455, 0.3738], ["I", "2i", 0.2337, 0.685, 0.0796], ["I", "2i", 0.3082, 0.9218, 0.769], ["I", "2i", 0.3745, 0.1466, 0.4476], ["I", "2i", 0.4634, 0.3831, 0.1543]], "relaxed_in": "r²SCAN+rVV10", "starting_structure": "a calculated one from the Materials Project"}, "ground_state": {"method": "r²SCAN+rVV10", "program": "dft", "energy_above_hull_meV_per_atom": 59}, "notes_on_the_results": {"notes": ["As its structure relaxed, its spins took another pattern, or gathered on other atoms, than in any order that was first compared. In most such crystals with a gap, another of our runs found a state with parallel spins that lay nearly as low, or lower. So its lead over parallel spins may not measure their coupling, and the kind of order isn't decided.", "By their coarse meshes of k-points, the list's energies can be several meV off.", "The crystal's relaxation began in space group R-3 with 18 atoms in the primitive cell, and didn't keep that symmetry.", "The crystal lies 59 meV per atom above another structure of this formula, a measured one (COD 1537359) in space group P2_1/m.", "Spins are parallel out to 3.44 Å, and opposed in all of the Zr2–Zr3 pairs at 3.46 Å and in all of the Zr3–Zr3 pairs at 4.65 Å. The spins form alternating (110) layers, 1.3 to 3.3 Å apart. The pairs that I bridges at over 140° are Zr–I–Zr at 6.20 Å (170°), all parallel.", "This is the lowest state found from 13 collinear starts. The list's distances and energies, per magnetic atom, are from rougher runs with fewer k-points, on the structure relaxed from parallel spins. The order that ends lowest has none at 3.20 Å, all at 3.27 Å, all at 4.94 Å and none at 6.35 Å opposed. With the two compared states relaxed and with the full k-points, this state lies 43 meV per magnetic atom below parallel spins. The list leaves out further states, from +16.0 up. The atoms that count as magnetic here are 2/3 of the Zr.", "This order ends lower than any in the list, after a relaxation that strains the crystal by up to 1.7% and shifts atoms by up to 0.34 Å."]}}